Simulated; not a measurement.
{"formula": "Au5Sn", "space_group": "P-1", "property": "relaxed structure and formation energy", "method": {"name": "r²SCAN", "program": "dft", "known_error": "On alloys and other crystals with few anions or none in our tests, it missed measured formation enthalpies by 0.05 eV per atom and volumes by 1.5% on average. Its competing phases and elements may have used any of our builds. Put on one zero, their energies agreed within 0.13 meV per atom in nine of ten, but about one magnetic run in fifty ended in another state."}, "notes": ["The values with spin–orbit coupling rest on a further run, with no atom moved. All the others leave it out.", "The hull is built from a list of measured and predicted phases of these elements, in the same method. Most of those were relaxed by a learned potential and then loosely by DFT, which in a few left the potential's cell as it was.", "In our tests the cohesive energies of 22 transition metals missed by 0.4 eV per atom on average, and a compound carries its elements' errors in proportion.", "The states at the Fermi level are averaged over about 0.1 eV.", "A label such as Au1 counts that element's sites, in the structure's order.", "The crystal's structure is within 0.1 Å of space group C2/m.", "The formation energy is relative to fcc Au and grey Sn.", "r²SCAN puts grey tin, the reference for Sn, about 0.1 eV per atom too far below white tin, the metal (against the real difference in Mehl et al., arXiv:2010.07168). So a metal's formation energy can be about 0.1 eV too high for each Sn atom, as our fit to measured intermetallics also finds, with a wide scatter. That changes its energy above the hull only where elemental Sn is a competing phase."], "structure": {"cell": {"a": 4.207, "b": 5.157, "c": 5.893, "alpha": 72.66, "beta": 90.22, "gamma": 66.34}, "sites": [["Au", "1a", 0, 0, 0], ["Au", "2i", 0.3327, 0.3331, 0.1642], ["Au", "2i", 0.3325, 0.3364, 0.6711], ["Sn", "1b", 0, 0, 0.5]], "relaxed_in": "r²SCAN", "before_relaxation": {"source": "a calculated one from the Alexandria database", "space_group": "P-1", "cell": {"a": 4.19, "b": 5.201, "c": 5.958, "alpha": 74.32, "beta": 88.95, "gamma": 66.67}, "sites": [["Au", "1a", 0, 0, 0], ["Au", "2i", 0.3326, 0.333, 0.1628], ["Au", "2i", 0.3325, 0.3372, 0.6712], ["Sn", "1b", 0, 0, 0.5]]}}, "values": {"formation_energy_eV_per_atom": 0.013, "energy_above_hull_meV_per_atom": 57, "cohesive_energy_eV_per_atom": 3.38, "band_gap_eV": 0.0, "states_at_fermi_level_per_eV_per_atom": 0.32, "unenhanced_sommerfeld_coefficient_mJ_per_K2_per_mol_of_atoms": 0.76, "density_g_per_cm3": 16.56, "volume_Å3_per_atom": 18.44, "magnetic_order": "none", "formation_energy_with_spin_orbit_eV_per_atom": 0.021, "band_gap_with_spin_orbit_eV": 0.0, "states_at_fermi_level_with_spin_orbit_per_eV_per_atom": 0.33, "dimensions_of_bonding": 3, "is_polar": false, "nearest_neighbours_Å": {"Au–Au": 2.9, "Au–Sn": 2.95}, "neighbours": {"Au1": "2 Sn at 2.95 Å and 10 Au (4 at 2.95, 2 at 2.96 and 4 at 2.98 Å) [cuboctahedron]", "Au2": "10 Au at 2.90 to 2.99 Å and 2 Sn at 2.96 and 2.97 Å [cuboctahedron]", "Au3": "9 Au at 2.90 to 2.99 Å and 3 Sn (1 at 2.96, 1 at 2.99 and 1 at 3.01 Å) [cuboctahedron]", "Sn": "12 Au at 2.95 to 3.01 Å [cuboctahedron]"}, "lowest_mixture_of_other_formulas": [{"formula": "Au", "share_of_atoms": 0.667}, {"formula": "AuSn", "space_group": "P6_3/mmc", "share_of_atoms": 0.333, "formation_energy_eV_per_atom": -0.13, "structure_is_from": "the Materials Project"}], "energy_above_that_mixture_meV_per_atom": 57}, "measured": ["Measured on Au5Sn (R32): band gap 0 eV (a metal, no gap).", "Measured on Au5Sn (ζ', R32): density 16300 kg/m³.", "Measured on Au5Sn (ζ', hcp, R32): density 17.08 g/cm³.", "Measured on Au5Sn (ζ′, hcp, R32): formation enthalpy -34.8 kJ/mol.", "Measured on Au5Sn (ζ′, hcp, R32): formation enthalpy -0.0601 eV/atom.", "Measured on SnAu5 (R32): volume 17.88 Å³/atom (diffraction)."], "notes_on_the_results": {"notes": ["DFT reaches this structure both by itself and after a learned potential has taken the relaxation's first steps. No distortion of lower symmetry was looked for, except any that an order of spins or orbitals brings, so the crystal may be unstable against one.", "Another structure of this formula, a measured one (COD 1510571) in space group R32, lies 19 meV per atom below the crystal. That structure has a formation energy of −0.006 eV per atom and 18.4 Å³ per atom, and is listed with 6 atoms in its primitive cell. On its own mesh of k-points, that structure's gap is zero in r²SCAN.", "No lower state came from starting with parallel spins."]}, "run_times": {"relaxation_and_ground_state": ["The learned potential PET-MAD, first guess at the structure, which DFT may not use (6 atoms): 15 s on 4 vCPUs (Intel Xeon).", "r²SCAN single point, 3 runs (6 atoms): from 13 s to 14 s (both of those: 100 k-points, spin-polarised) on 4 vCPUs (AMD EPYC), summing to 40 s.", "r²SCAN single point, 2 runs (6 atoms, 294 k-points, spin-polarised, light settings): 6 to 8 s each on 16 vCPUs (AMD EPYC).", "r²SCAN relaxation, 4 runs (6 atoms): from 8 s (140 k-points, 5 steps) to 45 s (910 k-points, 9 steps) on 16 vCPUs (AMD EPYC), summing to 90 s.", "r²SCAN single point with band energies (6 atoms, 480 k-points, bands at 1,063 k-points): 14 s on 16 vCPUs (AMD EPYC).", "r²SCAN single point with density of states (6 atoms, 180 k-points, 1,440-point k-mesh for the density of states): 11 s on 16 vCPUs (AMD EPYC).", "r²SCAN+SOC single point with density of states (6 atoms, 180 k-points, 1,440-point k-mesh for the density of states): 36 s on 16 vCPUs (AMD EPYC).", "Together these used 48 vCPU-minutes."]}}